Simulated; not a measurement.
{"formula": "CrNi4", "space_group": "I4/m", "property": "phonon-limited electrical resistivity", "method": {"name": "An attempt at harmonic phonons and their coupling to the electrons by linear response in r²SCAN, without spin–orbit coupling, and then at the Boltzmann equation, whose result our own script scales to the converged plasma energy", "program": "dft", "known_error": "In our tests it gave 0.35 to 1.6 times the measured resistivities of 37 compounds, and typically 0.85 times."}, "notes": ["Its metals are perfectly ordered here, and a real alloy of them may not be. The resistivity is the ordered model's. Scattering by disorder is left out, and can far outweigh the phonons', so the disordered alloy's may be many times higher.", "Spin fluctuations are left out, and if they are strong here they would add to the resistivity.", "The remaining notes are on the crystal's structure and ground state.", "r²SCAN puts the magnetic metals Cr, Fe and Co too low in energy beside many of their compounds, so one that has been made can seem unstable, most of all where that element is among its competing phases.", "r²SCAN can give a metal moments that are too large, or that the real one lacks, and can choose the wrong order."], "caution": "Some of these results are doubtful; see the notes after them.", "structure": {"cell": {"a": 5.565, "c": 3.491}, "sites": [["Cr", "2a", 0, 0, 0], ["Ni", "8h", 0.1982, 0.4007, 0]], "relaxed_in": "r²SCAN", "starting_structure": "a calculated one, made by putting other elements into a structure from the Materials Project or the Crystallography Open Database and relaxing it with the learned potential PET-OMat"}, "values": {"resistivity_300K_microohm_cm": null}, "ground_state": {"method": "r²SCAN", "program": "dft", "energy_above_hull_meV_per_atom": 45, "magnetic_order": "antiferromagnetic"}, "notes_on_the_results": {"notes": ["No value is given. The ground state has moments, which a run in PBEsol didn't keep, and this calculation is of the crystal without them.", "The run's numbers follow all the same. They may be far off.", "The DFT code relaxed the crystal again in r²SCAN, where its volume is 3.0% smaller. Linear response gave its harmonic phonons and their coupling to the electrons, on a mesh that stands for a supercell 11 Å wide. The electrons' smearing of 0.4 eV, with which the phonons were calculated, can hide a weak charge-density wave. For the sums over the Fermi surface, the phonons and their coupling were interpolated onto a much denser mesh.", "By the Boltzmann equation, phonons give a perfect crystal 29.0 μΩ cm at 300 K, as the inverse of its mean conductivity. It is 30.7 in the plane of a and b, and 26.0 along c.", "Carriers, in r²SCAN: a plasma energy of 3.33 eV, 1.35 states per eV per atom at the Fermi level, and a root mean square speed of 0.18 × 10⁶ m/s. The plasma energy is a root mean square over directions. It is 3.19 in the plane of a and b, and 3.59 along c.", "Scattering: λ = 0.32, and λ_tr = 0.35 with each collision counted by how much it turns the current. Half of λ_tr comes from phonons under 26.0 meV. The lifetime, by Drude's formula, is 15.3 fs.", "In μΩ cm, the resistivity is 1207 λ_tr over the square of the plasma energy in eV, times 0.92 for how fully 300 K excites the phonons, and times 0.82 for the rest: the current favours the states that scatter least, and the bands change within kT of the Fermi level. With only the temperature and the phonons' excitation changed, as in Ziman's formula, it rises by 0.390% per K at 300 K, and falls to 2.84 μΩ cm at 77 K, where that formula errs high. Half of the resistivity at 77 K comes from phonons under 22.6 meV.", "The mean free path, weighted by the current, is 3.94 nm. A square wire 8 nm wide along c, the best of three directions at right angles, would have 37.2 μΩ cm, if its walls scatter every electron diffusely. Wires in other directions may differ: in our two tests on cubic metals, they gave up to 7% more in NiAl, and about twice as much in ReO₃.", "By Drude's formula, the resistivity is scaled from the plasma energy on the Fermi surface's mesh to the converged one. The mean free path isn't scaled, and its change with the mesh isn't given. With an eighth of the points on the mesh for the Fermi surface, the resistivity comes out within 1%, and the wire's differs by under 1%. The density of states on the mesh for the Fermi surface is 7% above the converged one, so λ is probably about as much too high. The figure that is given for the states at the Fermi level is the converged one, and not the mesh's. There were 2 runs, in which the phonons' mesh, the k-points and the Fermi surface's mesh stood for supercells of the following widths. At 11, 33 and 88 Å, the Fermi surface wasn't well resolved, and λ was 0.32. The run at 11, 33 and 121 Å gave this result. The phonons' own mesh wasn't refined."]}, "run_times": {"this_property": ["r²SCAN single point, 2 runs (5 atoms): 5 s (160 k-points) and 14 s (2,048 k-points) on 4 vCPUs (Intel Xeon).", "r²SCAN relaxation (5 atoms, 768 k-points, 6 steps): 26 s on 4 vCPUs (Intel Xeon).", "r²SCAN DFPT electron–phonon coupling with its ground state, Boltzmann resistivity and Eliashberg equations, 2 runs (5 atoms, 648 k-points, 24-point q-mesh): 21 min (12,288-point fine k- and q-mesh) and 31 min (31,944-point fine k- and q-mesh) on 60 vCPUs (Intel Xeon).", "Together these used 52 vCPU-hours."]}}